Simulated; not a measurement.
{"formula": "YInTe2", "space_group": "C2/m", "property": "band gap", "method": {"name": "HSE06, without phonons or spin–orbit coupling, but for the values that name the coupling", "program": "dft", "known_error": "In our tests on 150 semiconductors to which it gave 1 to 4 eV, HSE06 missed the measured gap by 0.3 eV on average, and was up to about 1 eV too narrow in ionic ones."}, "notes": ["The change that spin–orbit coupling makes to the gap is from HSE06 made self-consistent with it.", "In our tests on 16 gaps under 4 eV, HSE06 with the coupling was 0.2 eV narrower than measured on average, and it can be 1 eV narrower in an ionic crystal.", "Coordinates of k are in the reciprocal axes of the conventional cell."], "structure": {"cell": {"a": 16.956, "b": 4.356, "c": 7.592, "beta": 100.57}, "sites": [["Y", "4i", 0.2483, 0, 0.2505], ["In", "4i", 0.4803, 0, 0.6982], ["Te", "4i", 0.143, 0, 0.5398], ["Te", "4i", 0.3559, 0, 0.9612]], "relaxed_in": "r²SCAN+rVV10", "starting_structure": "a calculated one from the Alexandria database"}, "values": {"band_gap_eV": 1.05, "gap_type": "direct", "valence_top_at": "zone-boundary point k = (1, 0, 0)", "conduction_bottom_at": "zone-boundary point k = (1, 0, 0)", "least_direct_gap_eV": 1.05, "band_gap_with_spin_orbit_eV": 0.93, "least_direct_gap_with_spin_orbit_eV": 0.93}, "ground_state": {"method": "r²SCAN+rVV10", "program": "dft", "energy_above_hull_meV_per_atom": 50, "band_gap_eV": 0.8, "band_gap_with_spin_orbit_eV": 0.69, "magnetic_order": "none"}, "notes_on_the_results": {"notes": ["The remaining notes are on the crystal's structure and ground state.", "Another structure of this formula, one built by analogy with a form of TlYTe₂, in space group R-3m, lies 31 meV per atom below the crystal."]}, "run_times": {"this_property": ["HSE06 single point with band energies, 2 runs (8 atoms): 10 s (15 k-points, bands at 1 k-point) and 23 s (72 k-points, bands at 2 k-points) on 16 vCPUs (AMD EPYC).", "HSE06+SOC single point with band energies (8 atoms, 15 k-points, bands at 1 k-point): 55 s on 16 vCPUs (AMD EPYC).", "Together these used 23 vCPU-minutes."]}}